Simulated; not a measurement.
{"formula": "LaAgI4", "space_group": "C2/m", "property": "effective masses", "method": {"name": "r²SCAN+rVV10 without spin–orbit coupling or phonons, as the bare bands' conductivity masses, averaged over each edge's carriers at 300 K", "program": "The DFT code and BoltzTraP2 26.3.1", "known_error": "In our tests against HSE06 with spin–orbit coupling, r²SCAN's mean masses were 8% off for the electrons of 12 semiconductors and 13% off for the holes of nine, which were mostly too light."}, "notes": ["The layers lie in the bc plane.", "A carrier's mass is the harmonic mean over directions.", "The distance to the next band is the least at one k-point, among the states within 0.1 eV of the edge.", "Spin–orbit coupling on its heavy atoms can change the masses markedly.", "Values are capped at 50 mₑ. A heavier mass is only rough, and the interpolation's noise can make it far too light.", "Coordinates of k are in the reciprocal axes of the conventional cell.", "The remaining notes are on the crystal's structure and ground state.", "r²SCAN+rVV10 puts Cu's and Ag's filled d levels too high, so such a compound's gap is typically 1 to 2 eV too narrow, and can close."], "values": {"electron_mass_mₑ": 1.8, "electron_masses_by_direction_mₑ": {"along b": 0.67, "along a": 6.5, "normal to the ab plane": "over 50"}, "electron_mass_within_layers_mₑ": 1.3, "electron_density_of_states_mass_mₑ": 4.4, "effective_density_of_conduction_states_at_300_K_per_cm3": 2.3e+20, "conduction_bottom_at": "zone-boundary point k = (1, 0, 0)", "distance_to_the_next_conduction_band_eV": 0.49, "hole_mass_mₑ": 1.0, "hole_masses_by_direction_mₑ": {"along b": 0.47, "at 10° from a": 1.7, "at 10° from the normal to the ab plane": 5.2}, "hole_mass_within_layers_mₑ": 0.81, "hole_density_of_states_mass_mₑ": 1.5, "effective_density_of_valence_states_at_300_K_per_cm3": 4.6e+19, "valence_top_at": "zone-boundary point k = (1, 0, −0.5)", "distance_to_the_next_valence_band_eV": 0.39}, "structure": {"cell": {"a": 15.804, "b": 4.507, "c": 7.439, "beta": 116.34}, "sites": [["Ag", "2a", 0, 0, 0], ["La", "2d", 0, 0.5, 0.5], ["I", "4i", 0.1353, 0, 0.469], ["I", "4i", 0.3777, 0, 0.0344]], "relaxed_in": "r²SCAN+rVV10", "starting_structure": "a calculated one from the Alexandria database"}, "ground_state": {"method": "r²SCAN+rVV10", "program": "dft", "energy_above_hull_meV_per_atom": 70, "magnetic_order": "none"}, "notes_on_the_results": {"notes": ["The conduction band comes within 0.02 eV of its bottom at the zone-boundary point k = (1, 0, −0.5) too.", "Electrons, whose edge lies at the zone-boundary point k = (1, 0, 0): 0.67 mₑ along b, 6.51 along a and 240 normal to the ab plane, with a harmonic mean of 1.82. Within the layers the mass runs from 0.67 mₑ along b to 28.1 along c, with a harmonic mean of 1.31. Their band comes within 0.02 eV of that edge at the zone-boundary point k = (1, 0, −0.5), where the gap counts as direct. Their density-of-states mass, with all bands and valleys, is 4.41 mₑ. At the edge's own wavevector, the next band lies 0.59 eV higher. Among the states within 0.1 eV of the edge, that vertical distance falls to about 0.49 eV."]}, "run_times": {"this_property": ["r²SCAN+rVV10 single point with band energies (6 atoms, 45 k-points, bands at 70 k-points): 21 s on 4 vCPUs (Intel Xeon).", "r²SCAN+rVV10 single point with band energies, 4 runs (6 atoms, 45 k-points): from 7 s (bands at 263 k-points) to 32 s (bands at 320 k-points) on 16 vCPUs (Intel Xeon), summing to 62 s.", "BoltzTraP2, band interpolation and Boltzmann transport (6 atoms, 3 bands, 588 irreducible k-points): 6 s on 4 vCPUs (AMD EPYC).", "Together these used 18 vCPU-minutes."]}}